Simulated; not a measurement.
{"material": "amorphous Hf₀.₉Ti₀.₁O₂ on 4H-SiC", "family": "amorphous insulators on GaN and silicon carbide", "design": {"channel": "4H-SiC", "host": "Hf", "guest": "Ti", "share": 0.1, "nitrogen": 0}, "what": "one periodic stack of amorphous Hf₀.₉Ti₀.₁O₂ and 4H-SiC(0001), with two interfaces", "formula": "Hf28Ti3C120H24O74Si120", "method": "Quenched from the melt with the learned potential PET-MAD, and partly relaxed in r²SCAN with the channel's inner planes held. The barriers use this stack's line-up, HSE06 edges for the channel, and dielectric-dependent PBE0 edges for the vibrating glass. The channel is two mirrored halves, whose backs are capped with hydrogen and face each other across a gap.", "check_against_measurements": {"summary": "Barriers for holes were compared with 18 photoemission values from three groups, mostly of simple oxides on GaN. A change of insulator within one group's values was 0.63 eV off, against 1.03 eV for predicting no change, but among the metal oxides alone it was hardly better than predicting no change. Barriers for electrons failed the same check (1.6 eV off, no better than no change), and oxynitrides, the interface's own dipole and the other properties are unchecked.", "properties": {"barrier for holes": {"bar": "missed, with an error in a change of 0.63 eV, where 0.5 was allowed and predicting no change gives 1.03", "least_change_taken_as_resolved": "0.65 eV"}}, "failed": {"barrier for electrons": "an error in a change of 1.63 eV, against a bar of 0.50 and 1.60 for predicting no change"}}, "known_limit": "Against 12 measured cases on GaN and SiC, ten of this method's conduction edges were within about 0.8 eV, as often high as low. MgO's was about 3 eV too low, and that of an oxide of Al and Ti 1.5 eV too high. So a change in the barrier for electrons between insulators was no better than predicting none.", "caveats": ["By our own rule, a cell is partly crystallised if its cations' strongest Bragg peak is over half a perfect crystal's. Glassy ones have 0.15 to 0.4 of it, and some lie between.", "The hybrid's gaps of these glasses can miss those of real films by about 2 eV either way. Silica's is 9.9 eV against a measured 8.9 (Afanas'ev and Stesmans, 2000), and MgO's barriers on GaN are 2.3 eV for holes and 0.1 for electrons, against a measured 1.2 and 2.8 (Supardan and colleagues, 2019)."], "against_photoemission": "This very pair wasn't compared. In the check's HfO₂ on 4H-SiC, the insulator's conduction edge over the channel's valence edge is 0.23 eV above one group's measured value, and the barrier for holes is 0.57 eV above one group's measured value. This design may miss by another amount.", "quench_ps": 13.8, "partly_crystallised": false, "strongest_bragg_peak_of_the_cations": 0.236, "barriers_ev": {"electrons": 0.525, "holes": 2.161}, "r2scan_gap_at_one_k_point_ev": 1.901, "largest_force_left_ev_angstrom": 0.242, "structure_from_learned_potential": {"lattice_angstrom": [[9.228, 5.328, 0.0], [-9.228, 5.328, 0.0], [0.0, 0.0, 43.532]], "sites_fractional": [["Si", 0.0022, 0.5054, 0.6292], ["Si", 0.1695, 0.8396, 0.63], ["Si", 0.9987, 0.0039, 0.6286], ["Si", 0.1659, 0.3363, 0.6304], ["Si", 0.3357, 0.6694, 0.6299], ["Si", 0.3359, 0.1728, 0.6279], ["Si", 0.502, 0.5027, 0.6283], ["Si", 0.6654, 0.8344, 0.6293], ["Si", 0.5038, 0.0037, 0.6309], ["Si", 0.663, 0.3335, 0.6309], ["Si", 0.8364, 0.6718, 0.6312], ["Si", 0.8359, 0.1745, 0.6306], ["C", 0.1693, 0.6722, 0.6159], ["C", 0.337, 0.0049, 0.6157], ["C", 0.1672, 0.1704, 0.615], ["C", 0.3335, 0.5014, 0.6153], ["C", 0.5001, 0.8365, 0.6151], ["C", 0.5015, 0.3369, 0.6145], ["C", 0.6693, 0.6694, 0.6151], ["C", 0.8322, 0.0045, 0.616], ["C", 0.6684, 0.1705, 0.6157], ["C", 0.8321, 0.502, 0.6167], ["C", 0.0014, 0.8369, 0.6153], ["C", 0.0012, 0.3374, 0.615], ["Si", 0.1673, 0.6678, 0.5721], ["Si", 0.3341, 0.0006, 0.572], ["Si", 0.1667, 0.1675, 0.5716], ["Si", 0.333, 0.5, 0.5718], ["Si", 0.4998, 0.834, 0.5719], ["Si", 0.5005, 0.3339, 0.5714], ["Si", 0.6674, 0.6671, 0.5718], ["Si", 0.8328, 0.001, 0.5721], ["Si", 0.6671, 0.1674, 0.5722], ["Si", 0.8326, 0.5001, 0.5725], ["Si", 1.0, 0.8335, 0.5719], ["Si", 1.0, 0.3338, 0.5718], ["C", 0.1667, 0.5, 0.5574], ["C", 0.3333, 0.8333, 0.5574], ["C", 0.1667, 1.0, 0.5574], ["C", 0.3333, 0.3333, 0.5574], ["C", 0.5, 0.6667, 0.5574], ["C", 0.5, 0.1667, 0.5574], ["C", 0.6667, 0.5, 0.5574], ["C", 0.8333, 0.8333, 0.5574], ["C", 0.6667, 1.0, 0.5574], ["C", 0.8333, 0.3333, 0.5574], ["C", 0.0, 0.6667, 0.5574], ["C", 0.0, 0.1667, 0.5574], ["Si", 0.1667, 0.5, 0.5138], ["Si", 0.3333, 0.8333, 0.5138], ["Si", 0.1667, 1.0, 0.5138], ["Si", 0.3333, 0.3333, 0.5138], ["Si", 0.5, 0.6667, 0.5138], ["Si", 0.5, 0.1667, 0.5138], ["Si", 0.6667, 0.5, 0.5138], ["Si", 0.8333, 0.8333, 0.5138], ["Si", 0.6667, 1.0, 0.5138], ["Si", 0.8333, 0.3333, 0.5138], ["Si", 0.0, 0.6667, 0.5138], ["Si", 0.0, 0.1667, 0.5138], ["C", 0.1667, 0.6667, 0.4994], ["C", 0.3333, 0.0, 0.4994], ["C", 0.1667, 0.1667, 0.4994], ["C", 0.3333, 0.5, 0.4994], ["C", 0.5, 0.8333, 0.4994], ["C", 0.5, 0.3333, 0.4994], ["C", 0.6667, 0.6667, 0.4994], ["C", 0.8333, 0.0, 0.4994], ["C", 0.6667, 0.1667, 0.4994], ["C", 0.8333, 0.5, 0.4994], ["C", 0.0, 0.8333, 0.4994], ["C", 0.0, 0.3333, 0.4994], ["Si", 0.1667, 0.6667, 0.456], ["Si", 0.3333, 0.0, 0.456], ["Si", 0.1667, 0.1667, 0.456], ["Si", 0.3333, 0.5, 0.456], ["Si", 0.5, 0.8333, 0.456], ["Si", 0.5, 0.3333, 0.456], ["Si", 0.6667, 0.6667, 0.456], ["Si", 0.8333, 0.0, 0.456], ["Si", 0.6667, 0.1667, 0.456], ["Si", 0.8333, 0.5, 0.456], ["Si", 0.0, 0.8333, 0.456], ["Si", 0.0, 0.3333, 0.456], ["C", 1.0, 0.5, 0.4417], ["C", 0.1667, 0.8333, 0.4417], ["C", 0.0, 0.0, 0.4417], ["C", 0.1667, 0.3333, 0.4417], ["C", 0.3333, 0.6667, 0.4417], ["C", 0.3333, 0.1667, 0.4417], ["C", 0.5, 0.5, 0.4417], ["C", 0.6667, 0.8333, 0.4417], ["C", 0.5, 1.0, 0.4417], ["C", 0.6667, 0.3333, 0.4417], ["C", 0.8333, 0.6667, 0.4417], ["C", 0.8333, 0.1667, 0.4417], ["Si", 1.0, 0.5, 0.3982], ["Si", 0.1667, 0.8333, 0.3982], ["Si", 0.0, 0.0, 0.3982], ["Si", 0.1667, 0.3333, 0.3982], ["Si", 0.3333, 0.6667, 0.3982], ["Si", 0.3333, 0.1667, 0.3982], ["Si", 0.5, 0.5, 0.3982], ["Si", 0.6667, 0.8333, 0.3982], ["Si", 0.5, 1.0, 0.3982], ["Si", 0.6667, 0.3333, 0.3982], ["Si", 0.8333, 0.6667, 0.3982], ["Si", 0.8333, 0.1667, 0.3982], ["C", 0.1667, 0.6667, 0.3837], ["C", 0.3333, 0.0, 0.3837], ["C", 0.1667, 0.1667, 0.3837], ["C", 0.3333, 0.5, 0.3837], ["C", 0.5, 0.8333, 0.3837], ["C", 0.5, 0.3333, 0.3837], ["C", 0.6667, 0.6667, 0.3837], ["C", 0.8333, 0.0, 0.3837], ["C", 0.6667, 0.1667, 0.3837], ["C", 0.8333, 0.5, 0.3837], ["C", 0.0, 0.8333, 0.3837], ["C", 0.0, 0.3333, 0.3837], ["H", 0.1667, 0.6667, 0.3591], ["H", 0.3333, 0.0, 0.3591], ["H", 0.1667, 0.1667, 0.3591], ["H", 0.3333, 0.5, 0.3591], ["H", 0.5, 0.8333, 0.3591], ["H", 0.5, 0.3333, 0.3591], ["H", 0.6667, 0.6667, 0.3591], ["H", 0.8333, 0.0, 0.3591], ["H", 0.6667, 0.1667, 0.3591], ["H", 0.8333, 0.5, 0.3591], ["H", 0.0, 0.8333, 0.3591], ["H", 0.0, 0.3333, 0.3591], ["Si", 0.997, 0.5032, 0.9992], ["Si", 0.1666, 0.837, 0.0003], ["Si", 0.0004, 0.0044, 0.9994], ["Si", 0.1649, 0.3359, 0.9998], ["Si", 0.3262, 0.6646, 0.9991], ["Si", 0.3353, 0.1705, 0.9996], ["Si", 0.4962, 0.4994, 0.0021], ["Si", 0.6617, 0.8322, 0.9986], ["Si", 0.5003, 0.0016, 0.999], ["Si", 0.6664, 0.3369, 0.0005], ["Si", 0.831, 0.6693, 0.0002], ["Si", 0.8303, 0.1686, 0.9981], ["C", 0.1631, 0.6677, 0.0141], ["C", 0.3348, 0.0032, 0.0142], ["C", 0.1668, 0.17, 0.0141], ["C", 0.3289, 0.501, 0.0148], ["C", 0.4959, 0.8317, 0.0132], ["C", 0.4999, 0.3342, 0.0152], ["C", 0.6644, 0.6687, 0.0145], ["C", 0.8305, 0.0013, 0.0128], ["C", 0.6666, 0.1687, 0.0139], ["C", 0.8332, 0.5036, 0.0145], ["C", 0.9985, 0.8367, 0.0142], ["C", 0.9971, 0.3348, 0.0132], ["Si", 0.166, 0.6666, 0.0576], ["Si", 0.3339, 0.0008, 0.0575], ["Si", 0.1668, 0.1673, 0.0576], ["Si", 0.3322, 0.5002, 0.058], ["Si", 0.4991, 0.8327, 0.0572], ["Si", 0.4998, 0.3329, 0.0581], ["Si", 0.6665, 0.6676, 0.0578], ["Si", 0.8327, 0.0003, 0.0571], ["Si", 0.6668, 0.1668, 0.0574], ["Si", 0.8337, 0.5008, 0.0578], ["Si", 0.9998, 0.8341, 0.0576], ["Si", 0.9992, 0.3334, 0.0573], ["C", 0.1667, 0.5, 0.0722], ["C", 0.3333, 0.8333, 0.0722], ["C", 0.1667, 1.0, 0.0722], ["C", 0.3333, 0.3333, 0.0722], ["C", 0.5, 0.6667, 0.0722], ["C", 0.5, 0.1667, 0.0722], ["C", 0.6667, 0.5, 0.0722], ["C", 0.8333, 0.8333, 0.0722], ["C", 0.6667, 1.0, 0.0722], ["C", 0.8333, 0.3333, 0.0722], ["C", 0.0, 0.6667, 0.0722], ["C", 0.0, 0.1667, 0.0722], ["Si", 0.1667, 0.5, 0.1157], ["Si", 0.3333, 0.8333, 0.1157], ["Si", 0.1667, 1.0, 0.1157], ["Si", 0.3333, 0.3333, 0.1157], ["Si", 0.5, 0.6667, 0.1157], ["Si", 0.5, 0.1667, 0.1157], ["Si", 0.6667, 0.5, 0.1157], ["Si", 0.8333, 0.8333, 0.1157], ["Si", 0.6667, 1.0, 0.1157], ["Si", 0.8333, 0.3333, 0.1157], ["Si", 0.0, 0.6667, 0.1157], ["Si", 0.0, 0.1667, 0.1157], ["C", 0.1667, 0.6667, 0.1302], ["C", 0.3333, 0.0, 0.1302], ["C", 0.1667, 0.1667, 0.1302], ["C", 0.3333, 0.5, 0.1302], ["C", 0.5, 0.8333, 0.1302], ["C", 0.5, 0.3333, 0.1302], ["C", 0.6667, 0.6667, 0.1302], ["C", 0.8333, 0.0, 0.1302], ["C", 0.6667, 0.1667, 0.1302], ["C", 0.8333, 0.5, 0.1302], ["C", 0.0, 0.8333, 0.1302], ["C", 0.0, 0.3333, 0.1302], ["Si", 0.1667, 0.6667, 0.1735], ["Si", 0.3333, 0.0, 0.1735], ["Si", 0.1667, 0.1667, 0.1735], ["Si", 0.3333, 0.5, 0.1735], ["Si", 0.5, 0.8333, 0.1735], ["Si", 0.5, 0.3333, 0.1735], ["Si", 0.6667, 0.6667, 0.1735], ["Si", 0.8333, 0.0, 0.1735], ["Si", 0.6667, 0.1667, 0.1735], ["Si", 0.8333, 0.5, 0.1735], ["Si", 0.0, 0.8333, 0.1735], ["Si", 0.0, 0.3333, 0.1735], ["C", 1.0, 0.5, 0.1879], ["C", 0.1667, 0.8333, 0.1879], ["C", 0.0, 0.0, 0.1879], ["C", 0.1667, 0.3333, 0.1879], ["C", 0.3333, 0.6667, 0.1879], ["C", 0.3333, 0.1667, 0.1879], ["C", 0.5, 0.5, 0.1879], ["C", 0.6667, 0.8333, 0.1879], ["C", 0.5, 1.0, 0.1879], ["C", 0.6667, 0.3333, 0.1879], ["C", 0.8333, 0.6667, 0.1879], ["C", 0.8333, 0.1667, 0.1879], ["Si", 1.0, 0.5, 0.2314], ["Si", 0.1667, 0.8333, 0.2314], ["Si", 0.0, 0.0, 0.2314], ["Si", 0.1667, 0.3333, 0.2314], ["Si", 0.3333, 0.6667, 0.2314], ["Si", 0.3333, 0.1667, 0.2314], ["Si", 0.5, 0.5, 0.2314], ["Si", 0.6667, 0.8333, 0.2314], ["Si", 0.5, 1.0, 0.2314], ["Si", 0.6667, 0.3333, 0.2314], ["Si", 0.8333, 0.6667, 0.2314], ["Si", 0.8333, 0.1667, 0.2314], ["C", 0.1667, 0.6667, 0.2458], ["C", 0.3333, 0.0, 0.2458], ["C", 0.1667, 0.1667, 0.2458], ["C", 0.3333, 0.5, 0.2458], ["C", 0.5, 0.8333, 0.2458], ["C", 0.5, 0.3333, 0.2458], ["C", 0.6667, 0.6667, 0.2458], ["C", 0.8333, 0.0, 0.2458], ["C", 0.6667, 0.1667, 0.2458], ["C", 0.8333, 0.5, 0.2458], ["C", 0.0, 0.8333, 0.2458], ["C", 0.0, 0.3333, 0.2458], ["H", 0.1667, 0.6667, 0.2704], ["H", 0.3333, 0.0, 0.2704], ["H", 0.1667, 0.1667, 0.2704], ["H", 0.3333, 0.5, 0.2704], ["H", 0.5, 0.8333, 0.2704], ["H", 0.5, 0.3333, 0.2704], ["H", 0.6667, 0.6667, 0.2704], ["H", 0.8333, 0.0, 0.2704], ["H", 0.6667, 0.1667, 0.2704], ["H", 0.8333, 0.5, 0.2704], ["H", 0.0, 0.8333, 0.2704], ["H", 0.0, 0.3333, 0.2704], ["O", 0.0101, 0.1808, 0.8794], ["Ti", 0.284, 0.7185, 0.7452], ["Hf", 0.7629, 0.7558, 0.9299], ["O", 0.4291, 0.9898, 0.8465], ["Hf", 0.8401, 0.7124, 0.7136], ["Hf", 0.366, 0.3857, 0.9296], ["O", 0.0103, 0.0175, 0.9614], ["Hf", 0.6591, 0.8828, 0.7563], ["O", 0.2962, 0.6449, 0.9615], ["O", 0.1762, 0.5483, 0.7241], ["O", 0.8913, 0.3978, 0.7802], ["Hf", 0.1584, 0.013, 0.6895], ["O", 0.5688, 0.5936, 0.9129], ["O", 0.3073, 0.0004, 0.9005], ["O", 0.1376, 0.6533, 0.9004], ["O", 0.1511, 0.3344, 0.668], ["O", 0.8574, 0.9953, 0.776], ["O", 0.7004, 0.0248, 0.8743], ["O", 0.8442, 0.3455, 0.7171], ["O", 0.6345, 0.3146, 0.6684], ["Hf", 0.9157, 0.214, 0.7844], ["O", 0.4799, 0.4872, 0.9655], ["O", 0.7772, 0.7454, 0.879], ["O", 0.6487, 0.706, 0.7895], ["O", 0.263, 0.8795, 0.7479], ["O", 0.0453, 0.288, 0.8191], ["O", 0.3492, 0.6644, 0.6672], ["O", 0.3336, 0.1747, 0.962], ["O", 0.2772, 0.1515, 0.7262], ["Hf", 0.4747, 0.1588, 0.8806], ["O", 0.0348, 0.905, 0.7261], ["O", 0.5632, 0.2337, 0.7258], ["Hf", 0.6131, 0.985, 0.8319], ["O", 0.2535, 0.4709, 0.9068], ["O", 0.823, 0.6721, 0.9627], ["O", 0.0122, 0.5102, 0.6666], ["O", 0.7418, 0.1839, 0.8139], ["O", 0.807, 0.5273, 0.8992], ["Hf", 0.6262, 0.5244, 0.8754], ["Ti", 0.1977, 0.0001, 0.7566], ["Ti", 0.1603, 0.5452, 0.9316], ["O", 0.1761, 0.8614, 0.6677], ["O", 0.5016, 0.5071, 0.8391], ["O", 0.4532, 0.8371, 0.9065], ["O", 0.0535, 0.2778, 0.7463], ["O", 0.9944, 0.8422, 0.9107], ["O", 0.1611, 0.3402, 0.9611], ["O", 0.8221, 0.9745, 0.9178], ["O", 0.833, 0.1722, 0.9593], ["O", 0.3937, 0.461, 0.7197], ["Hf", 0.4791, 0.3334, 0.7001], ["O", 0.5242, 0.862, 0.7917], ["O", 0.848, 0.6836, 0.6687], ["Hf", 0.2554, 0.4282, 0.7529], ["O", 0.6646, 0.5036, 0.7169], ["O", 0.6335, 0.3827, 0.7882], ["Hf", 0.3213, 0.7617, 0.8707], ["O", 0.1881, 0.1834, 0.9175], ["Hf", 0.1796, 0.9955, 0.9343], ["Hf", 0.5024, 0.6659, 0.693], ["O", 0.8904, 0.63, 0.7492], ["Hf", 0.972, 0.7104, 0.8746], ["O", 0.3224, 0.1146, 0.7904], ["Hf", 0.2095, 0.9791, 0.8287], ["Hf", 0.7974, 0.4085, 0.8207], ["O", 0.3572, 0.4129, 0.79], ["O", 0.9437, 0.4566, 0.8535], ["Hf", 0.026, 0.381, 0.6955], ["O", 0.6981, 0.0616, 0.7352], ["O", 0.8423, 0.1963, 0.669], ["Hf", 0.7522, 0.4186, 0.7476], ["O", 0.2552, 0.5661, 0.8458], ["O", 0.9917, 0.5006, 0.9604], ["O", 0.6592, 0.83, 0.9601], ["O", 0.6446, 0.1872, 0.9095], ["O", 0.2924, 0.6098, 0.7779], ["O", 0.4967, 0.7735, 0.8479], ["O", 0.456, 0.7732, 0.7284], ["Hf", 0.8644, 0.9754, 0.8713], ["O", 0.3252, 0.175, 0.8479], ["Hf", 0.8527, 0.8143, 0.8067], ["Hf", 0.0807, 0.3876, 0.8615], ["O", 0.5038, 0.4997, 0.6665], ["Hf", 0.4469, 0.6381, 0.8125], ["Hf", 0.4509, 0.3176, 0.813], ["O", 0.6795, 0.3488, 0.9633], ["Hf", 0.6647, 0.1551, 0.6986], ["O", 0.9818, 0.3598, 0.9128], ["O", 0.1707, 0.8486, 0.9633], ["O", 0.0646, 0.9038, 0.7904], ["O", 0.7791, 0.9275, 0.8294], ["O", 0.3351, 0.1831, 0.6665], ["O", 0.6924, 0.7675, 0.7234], ["Hf", 0.0064, 0.1841, 0.9295], ["O", 0.004, 0.0127, 0.6663], ["O", 0.5168, 0.0025, 0.962], ["O", 0.6127, 0.3326, 0.8481], ["O", 0.6527, 0.8165, 0.6663], ["Hf", 0.6232, 0.9871, 0.9263], ["O", 0.8354, 0.6266, 0.8322], ["O", 0.1593, 0.7869, 0.8487], ["Hf", 0.8062, 0.3769, 0.9288], ["O", 0.009, 0.9165, 0.8474], ["O", 0.5201, 0.0129, 0.6684], ["O", 0.4812, 0.3354, 0.8994]]}, "structure_after_r2scan": {"lattice_angstrom": [[9.228, 5.328, 0.0], [-9.228, 5.328, 0.0], [0.0, 0.0, 43.532]], "sites_fractional": [["Si", 0.0003, 0.5018, 0.6301], ["Si", 0.1683, 0.8364, 0.6301], ["Si", 0.998, 0.0004, 0.6292], ["Si", 0.1657, 0.3332, 0.6295], ["Si", 0.3335, 0.6653, 0.6296], ["Si", 0.3338, 0.1683, 0.6286], ["Si", 0.5007, 0.4979, 0.6283], ["Si", 0.6623, 0.8295, 0.6293], ["Si", 0.5021, 0.9991, 0.6304], ["Si", 0.6624, 0.3289, 0.6309], ["Si", 0.8352, 0.6686, 0.6308], ["Si", 0.8345, 0.17, 0.6302], ["C", 0.1672, 0.6685, 0.6162], ["C", 0.3359, 0.0017, 0.6158], ["C", 0.1662, 0.1667, 0.6151], ["C", 0.3335, 0.4986, 0.615], ["C", 0.4982, 0.8327, 0.6149], ["C", 0.5, 0.3324, 0.6148], ["C", 0.6678, 0.6657, 0.6152], ["C", 0.8309, 0.0002, 0.6164], ["C", 0.6674, 0.1666, 0.6156], ["C", 0.831, 0.4987, 0.6169], ["C", 0.0003, 0.8342, 0.6153], ["C", 0.0001, 0.3346, 0.6151], ["Si", 0.1668, 0.6671, 0.5722], ["Si", 0.3339, 0.0001, 0.572], ["Si", 0.1666, 0.1667, 0.5717], ["Si", 0.3332, 0.4996, 0.5717], ["Si", 0.4994, 0.8333, 0.5718], ["Si", 0.5001, 0.333, 0.5715], ["Si", 0.6671, 0.6664, 0.5718], ["Si", 0.8326, 0.0001, 0.5722], ["Si", 0.667, 0.1668, 0.5721], ["Si", 0.8325, 0.4994, 0.5726], ["Si", 0.9999, 0.8332, 0.572], ["Si", 0.9997, 0.3334, 0.5718], ["C", 0.1667, 0.5, 0.5574], ["C", 0.3333, 0.8333, 0.5574], ["C", 0.1667, 1.0, 0.5574], ["C", 0.3333, 0.3333, 0.5574], ["C", 0.5, 0.6667, 0.5574], ["C", 0.5, 0.1667, 0.5574], ["C", 0.6667, 0.5, 0.5574], ["C", 0.8333, 0.8333, 0.5574], ["C", 0.6667, 1.0, 0.5574], ["C", 0.8333, 0.3333, 0.5574], ["C", 0.0, 0.6667, 0.5574], ["C", 0.0, 0.1667, 0.5574], ["Si", 0.1667, 0.5, 0.5138], ["Si", 0.3333, 0.8333, 0.5138], ["Si", 0.1667, 1.0, 0.5138], ["Si", 0.3333, 0.3333, 0.5138], ["Si", 0.5, 0.6667, 0.5138], ["Si", 0.5, 0.1667, 0.5138], ["Si", 0.6667, 0.5, 0.5138], ["Si", 0.8333, 0.8333, 0.5138], ["Si", 0.6667, 1.0, 0.5138], ["Si", 0.8333, 0.3333, 0.5138], ["Si", 0.0, 0.6667, 0.5138], ["Si", 0.0, 0.1667, 0.5138], ["C", 0.1667, 0.6667, 0.4994], ["C", 0.3333, 0.0, 0.4994], ["C", 0.1667, 0.1667, 0.4994], ["C", 0.3333, 0.5, 0.4994], ["C", 0.5, 0.8333, 0.4994], ["C", 0.5, 0.3333, 0.4994], ["C", 0.6667, 0.6667, 0.4994], ["C", 0.8333, 0.0, 0.4994], ["C", 0.6667, 0.1667, 0.4994], ["C", 0.8333, 0.5, 0.4994], ["C", 0.0, 0.8333, 0.4994], ["C", 0.0, 0.3333, 0.4994], ["Si", 0.1667, 0.6667, 0.456], ["Si", 0.3333, 0.0, 0.456], ["Si", 0.1667, 0.1667, 0.456], ["Si", 0.3333, 0.5, 0.456], ["Si", 0.5, 0.8333, 0.456], ["Si", 0.5, 0.3333, 0.456], ["Si", 0.6667, 0.6667, 0.456], ["Si", 0.8333, 0.0, 0.456], ["Si", 0.6667, 0.1667, 0.456], ["Si", 0.8333, 0.5, 0.456], ["Si", 0.0, 0.8333, 0.456], ["Si", 0.0, 0.3333, 0.456], ["C", 1.0, 0.5, 0.4417], ["C", 0.1667, 0.8333, 0.4417], ["C", 0.0, 0.0, 0.4417], ["C", 0.1667, 0.3333, 0.4417], ["C", 0.3333, 0.6667, 0.4417], ["C", 0.3333, 0.1667, 0.4417], ["C", 0.5, 0.5, 0.4417], ["C", 0.6667, 0.8333, 0.4417], ["C", 0.5, 1.0, 0.4417], ["C", 0.6667, 0.3333, 0.4417], ["C", 0.8333, 0.6667, 0.4417], ["C", 0.8333, 0.1667, 0.4417], ["Si", 1.0, 0.5, 0.3982], ["Si", 0.1667, 0.8333, 0.3982], ["Si", 0.0, 0.0, 0.3982], ["Si", 0.1667, 0.3333, 0.3982], ["Si", 0.3333, 0.6667, 0.3982], ["Si", 0.3333, 0.1667, 0.3982], ["Si", 0.5, 0.5, 0.3982], ["Si", 0.6667, 0.8333, 0.3982], ["Si", 0.5, 1.0, 0.3982], ["Si", 0.6667, 0.3333, 0.3982], ["Si", 0.8333, 0.6667, 0.3982], ["Si", 0.8333, 0.1667, 0.3982], ["C", 0.1667, 0.6667, 0.3837], ["C", 0.3333, 0.0, 0.3837], ["C", 0.1667, 0.1667, 0.3837], ["C", 0.3333, 0.5, 0.3837], ["C", 0.5, 0.8333, 0.3837], ["C", 0.5, 0.3333, 0.3837], ["C", 0.6667, 0.6667, 0.3837], ["C", 0.8333, 0.0, 0.3837], ["C", 0.6667, 0.1667, 0.3837], ["C", 0.8333, 0.5, 0.3837], ["C", 0.0, 0.8333, 0.3837], ["C", 0.0, 0.3333, 0.3837], ["H", 0.1667, 0.6667, 0.3591], ["H", 0.3333, 0.0, 0.3591], ["H", 0.1667, 0.1667, 0.3591], ["H", 0.3333, 0.5, 0.3591], ["H", 0.5, 0.8333, 0.3591], ["H", 0.5, 0.3333, 0.3591], ["H", 0.6667, 0.6667, 0.3591], ["H", 0.8333, 0.0, 0.3591], ["H", 0.6667, 0.1667, 0.3591], ["H", 0.8333, 0.5, 0.3591], ["H", 0.0, 0.8333, 0.3591], ["H", 0.0, 0.3333, 0.3591], ["Si", 0.9971, 0.4992, 1.0], ["Si", 0.1684, 0.8349, 0.0009], ["Si", 0.002, 0.0015, 0.9995], ["Si", 0.1665, 0.3339, 0.9994], ["Si", 0.3276, 0.6626, 0.0003], ["Si", 0.3371, 0.1688, 0.9999], ["Si", 0.4973, 0.4974, 0.0016], ["Si", 0.6643, 0.8291, 0.9988], ["Si", 0.5003, 0.9978, 0.9995], ["Si", 0.6676, 0.3336, 0.9998], ["Si", 0.8319, 0.6657, 0.0005], ["Si", 0.831, 0.1644, 0.9983], ["C", 0.1635, 0.6654, 0.0146], ["C", 0.3362, 0.0015, 0.0145], ["C", 0.168, 0.1681, 0.0138], ["C", 0.3307, 0.4986, 0.0148], ["C", 0.498, 0.8295, 0.0134], ["C", 0.5019, 0.333, 0.0147], ["C", 0.6651, 0.6658, 0.0144], ["C", 0.832, 0.9984, 0.0128], ["C", 0.6669, 0.1656, 0.0137], ["C", 0.833, 0.5001, 0.0145], ["C", 0.9995, 0.834, 0.0142], ["C", 0.998, 0.3315, 0.0133], ["Si", 0.1658, 0.6662, 0.0579], ["Si", 0.3343, 0.0007, 0.0577], ["Si", 0.167, 0.1671, 0.0575], ["Si", 0.3324, 0.4995, 0.058], ["Si", 0.4996, 0.8323, 0.0574], ["Si", 0.5004, 0.3328, 0.0579], ["Si", 0.6663, 0.6669, 0.0578], ["Si", 0.8329, 0.9997, 0.0571], ["Si", 0.6668, 0.1665, 0.0574], ["Si", 0.8334, 0.5, 0.0578], ["Si", 0.9998, 0.8336, 0.0576], ["Si", 0.9994, 0.3326, 0.0573], ["C", 0.1667, 0.5, 0.0722], ["C", 0.3333, 0.8333, 0.0722], ["C", 0.1667, 1.0, 0.0722], ["C", 0.3333, 0.3333, 0.0722], ["C", 0.5, 0.6667, 0.0722], ["C", 0.5, 0.1667, 0.0722], ["C", 0.6667, 0.5, 0.0722], ["C", 0.8333, 0.8333, 0.0722], ["C", 0.6667, 1.0, 0.0722], ["C", 0.8333, 0.3333, 0.0722], ["C", 0.0, 0.6667, 0.0722], ["C", 0.0, 0.1667, 0.0722], ["Si", 0.1667, 0.5, 0.1157], ["Si", 0.3333, 0.8333, 0.1157], ["Si", 0.1667, 1.0, 0.1157], ["Si", 0.3333, 0.3333, 0.1157], ["Si", 0.5, 0.6667, 0.1157], ["Si", 0.5, 0.1667, 0.1157], ["Si", 0.6667, 0.5, 0.1157], ["Si", 0.8333, 0.8333, 0.1157], ["Si", 0.6667, 1.0, 0.1157], ["Si", 0.8333, 0.3333, 0.1157], ["Si", 0.0, 0.6667, 0.1157], ["Si", 0.0, 0.1667, 0.1157], ["C", 0.1667, 0.6667, 0.1302], ["C", 0.3333, 0.0, 0.1302], ["C", 0.1667, 0.1667, 0.1302], ["C", 0.3333, 0.5, 0.1302], ["C", 0.5, 0.8333, 0.1302], ["C", 0.5, 0.3333, 0.1302], ["C", 0.6667, 0.6667, 0.1302], ["C", 0.8333, 0.0, 0.1302], ["C", 0.6667, 0.1667, 0.1302], ["C", 0.8333, 0.5, 0.1302], ["C", 0.0, 0.8333, 0.1302], ["C", 0.0, 0.3333, 0.1302], ["Si", 0.1667, 0.6667, 0.1735], ["Si", 0.3333, 0.0, 0.1735], ["Si", 0.1667, 0.1667, 0.1735], ["Si", 0.3333, 0.5, 0.1735], ["Si", 0.5, 0.8333, 0.1735], ["Si", 0.5, 0.3333, 0.1735], ["Si", 0.6667, 0.6667, 0.1735], ["Si", 0.8333, 0.0, 0.1735], ["Si", 0.6667, 0.1667, 0.1735], ["Si", 0.8333, 0.5, 0.1735], ["Si", 0.0, 0.8333, 0.1735], ["Si", 0.0, 0.3333, 0.1735], ["C", 1.0, 0.5, 0.1879], ["C", 0.1667, 0.8333, 0.1879], ["C", 0.0, 0.0, 0.1879], ["C", 0.1667, 0.3333, 0.1879], ["C", 0.3333, 0.6667, 0.1879], ["C", 0.3333, 0.1667, 0.1879], ["C", 0.5, 0.5, 0.1879], ["C", 0.6667, 0.8333, 0.1879], ["C", 0.5, 1.0, 0.1879], ["C", 0.6667, 0.3333, 0.1879], ["C", 0.8333, 0.6667, 0.1879], ["C", 0.8333, 0.1667, 0.1879], ["Si", 1.0, 0.5, 0.2314], ["Si", 0.1667, 0.8333, 0.2314], ["Si", 0.0, 0.0, 0.2314], ["Si", 0.1667, 0.3333, 0.2314], ["Si", 0.3333, 0.6667, 0.2314], ["Si", 0.3333, 0.1667, 0.2314], ["Si", 0.5, 0.5, 0.2314], ["Si", 0.6667, 0.8333, 0.2314], ["Si", 0.5, 1.0, 0.2314], ["Si", 0.6667, 0.3333, 0.2314], ["Si", 0.8333, 0.6667, 0.2314], ["Si", 0.8333, 0.1667, 0.2314], ["C", 0.1667, 0.6667, 0.2458], ["C", 0.3333, 0.0, 0.2458], ["C", 0.1667, 0.1667, 0.2458], ["C", 0.3333, 0.5, 0.2458], ["C", 0.5, 0.8333, 0.2458], ["C", 0.5, 0.3333, 0.2458], ["C", 0.6667, 0.6667, 0.2458], ["C", 0.8333, 0.0, 0.2458], ["C", 0.6667, 0.1667, 0.2458], ["C", 0.8333, 0.5, 0.2458], ["C", 0.0, 0.8333, 0.2458], ["C", 0.0, 0.3333, 0.2458], ["H", 0.1667, 0.6667, 0.2704], ["H", 0.3333, 0.0, 0.2704], ["H", 0.1667, 0.1667, 0.2704], ["H", 0.3333, 0.5, 0.2704], ["H", 0.5, 0.8333, 0.2704], ["H", 0.5, 0.3333, 0.2704], ["H", 0.6667, 0.6667, 0.2704], ["H", 0.8333, 0.0, 0.2704], ["H", 0.6667, 0.1667, 0.2704], ["H", 0.8333, 0.5, 0.2704], ["H", 0.0, 0.8333, 0.2704], ["H", 0.0, 0.3333, 0.2704], ["O", 0.0279, 0.1559, 0.8686], ["Ti", 0.2883, 0.6916, 0.7475], ["Hf", 0.7771, 0.7508, 0.9291], ["O", 0.4555, 0.0017, 0.843], ["Hf", 0.839, 0.6991, 0.7132], ["Hf", 0.3862, 0.3878, 0.9276], ["O", 0.0133, 0.0137, 0.9612], ["Hf", 0.658, 0.8517, 0.7557], ["O", 0.298, 0.6418, 0.9629], ["O", 0.1743, 0.5277, 0.7258], ["O", 0.8927, 0.3907, 0.7775], ["Hf", 0.1544, 0.0031, 0.691], ["O", 0.5892, 0.5801, 0.9112], ["O", 0.3168, 0.9937, 0.9021], ["O", 0.1407, 0.6369, 0.9056], ["O", 0.1552, 0.3313, 0.667], ["O", 0.8538, 0.9855, 0.7698], ["O", 0.7287, 0.0041, 0.864], ["O", 0.8437, 0.3211, 0.7208], ["O", 0.6347, 0.3044, 0.6686], ["Hf", 0.8807, 0.1843, 0.7647], ["O", 0.4835, 0.487, 0.9647], ["O", 0.8032, 0.7246, 0.8799], ["O", 0.6426, 0.6711, 0.7834], ["O", 0.2593, 0.8455, 0.7514], ["O", 0.0672, 0.2691, 0.7937], ["O", 0.3427, 0.6548, 0.667], ["O", 0.3393, 0.1734, 0.9621], ["O", 0.272, 0.1277, 0.7288], ["Hf", 0.4858, 0.1407, 0.8807], ["O", 0.0359, 0.8761, 0.7265], ["O", 0.5614, 0.2229, 0.7258], ["Hf", 0.607, 0.9598, 0.8285], ["O", 0.296, 0.5049, 0.9084], ["O", 0.8227, 0.6644, 0.9632], ["O", 0.0053, 0.5009, 0.6676], ["O", 0.7474, 0.1496, 0.806], ["O", 0.8304, 0.5014, 0.8976], ["Hf", 0.6551, 0.5057, 0.8742], ["Ti", 0.1996, 0.9728, 0.7592], ["Ti", 0.1619, 0.5229, 0.9354], ["O", 0.1749, 0.8579, 0.6677], ["O", 0.5321, 0.4926, 0.8373], ["O", 0.4722, 0.8232, 0.9036], ["O", 0.0478, 0.2471, 0.7331], ["O", 0.0054, 0.827, 0.9156], ["O", 0.1631, 0.3388, 0.9605], ["O", 0.8297, 0.9636, 0.9138], ["O", 0.8303, 0.1606, 0.9592], ["O", 0.3898, 0.4404, 0.7224], ["Hf", 0.4768, 0.324, 0.7004], ["O", 0.5204, 0.8282, 0.7899], ["O", 0.8459, 0.6809, 0.6683], ["Hf", 0.235, 0.3831, 0.7555], ["O", 0.6743, 0.4901, 0.715], ["O", 0.6307, 0.3467, 0.7881], ["Hf", 0.3211, 0.6733, 0.876], ["O", 0.1959, 0.1862, 0.9162], ["Hf", 0.1931, 0.9964, 0.935], ["Hf", 0.4939, 0.652, 0.692], ["O", 0.8565, 0.6248, 0.7575], ["Hf", 0.0101, 0.7056, 0.8805], ["O", 0.3268, 0.0854, 0.791], ["Hf", 0.2297, 0.9454, 0.8311], ["Hf", 0.8017, 0.3641, 0.8195], ["O", 0.3615, 0.3808, 0.7904], ["O", 0.9616, 0.3924, 0.8459], ["Hf", 0.0279, 0.3666, 0.6947], ["O", 0.6941, 0.0466, 0.7356], ["O", 0.8394, 0.1886, 0.6688], ["Hf", 0.7435, 0.4034, 0.7488], ["O", 0.2714, 0.4997, 0.8439], ["O", 0.9909, 0.4889, 0.9614], ["O", 0.6668, 0.8271, 0.9599], ["O", 0.6574, 0.1609, 0.9084], ["O", 0.2935, 0.5744, 0.7786], ["O", 0.4904, 0.7452, 0.8454], ["O", 0.4567, 0.7567, 0.7281], ["Hf", 0.8786, 0.9434, 0.8651], ["O", 0.3303, 0.152, 0.8482], ["Hf", 0.8496, 0.7279, 0.7998], ["Hf", 0.0885, 0.3169, 0.8386], ["O", 0.5005, 0.4895, 0.6667], ["Hf", 0.4586, 0.6081, 0.8107], ["Hf", 0.4549, 0.289, 0.8141], ["O", 0.6826, 0.3385, 0.9624], ["Hf", 0.6609, 0.1438, 0.6978], ["O", 0.9934, 0.3396, 0.9151], ["O", 0.1794, 0.8498, 0.9641], ["O", 0.0719, 0.8699, 0.7934], ["O", 0.8084, 0.8607, 0.8245], ["O", 0.3322, 0.1748, 0.6675], ["O", 0.6935, 0.7526, 0.7199], ["Hf", 0.0079, 0.1663, 0.9279], ["O", 0.0046, 0.0083, 0.6671], ["O", 0.5128, 0.9897, 0.9622], ["O", 0.6247, 0.3086, 0.8484], ["O", 0.642, 0.8071, 0.6662], ["Hf", 0.6233, 0.9664, 0.9292], ["O", 0.8456, 0.5849, 0.8312], ["O", 0.1965, 0.7536, 0.8526], ["Hf", 0.8144, 0.3509, 0.9295], ["O", 0.0539, 0.8926, 0.8553], ["O", 0.5175, 0.0045, 0.6681], ["O", 0.4975, 0.3224, 0.899]]}, "definitions": "The barrier for holes is the channel's valence edge less the insulator's, and that for electrons is the insulator's conduction edge less the channel's. By our own rule, the glass's valence edge passes over one filled level for every 20 anions, which in oxides usually puts it 0.2 to 0.7 eV under the highest, and with nitrogen can put it further. Its conduction edge passes over up to as many empty levels that are spread over fewer than ten atoms.", "run_times": ["r²SCAN and HSE06 on the channel's crystal (8 atoms): 8 s on 16 vCPUs (Intel Xeon).", "melt, quench and vibrations of the glass with PET-MAD, 6 runs (99 atoms): 1,401 to 1,451 s each on 4 vCPUs (AMD EPYC).", "r²SCAN relaxation of the glass in the DFT code, 6 runs (99 atoms): 182 to 562 s each on 16 vCPUs (AMD EPYC).", "levels of the glass in the DFT code, once with HSE06 and twice with dielectric-dependent PBE0, 6 runs (99 atoms): 435 to 839 s each on 16 vCPUs (AMD EPYC, Intel Xeon).", "melt and quench of the insulator on the channel with PET-MAD, 10 runs (273 atoms): 812 to 2,491 s each on 16 vCPUs (AMD EPYC, Intel Xeon).", "r²SCAN relaxation of the stack in the DFT code, 10 runs (369 atoms): 227 to 455 s each on 16 vCPUs (AMD EPYC, Intel Xeon)."]}